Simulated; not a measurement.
{"formula": "Sn2P2Se6", "space_group": "P2_1/c", "property": "relaxed structure and ground state", "method": {"name": "PBE", "program": "dft", "in_general": "The crystal is relaxed with density functional theory in a plane-wave PAW code, using PBE, a GGA functional, with spin. DFT starts from a learned potential's guess (PET-MAD or PET-OMat) where that lies near the starting structure, and from the starting structure too where the guess goes far. A few collinear magnetic orders are tried wherever a moment survives, and the relaxation keeps the starting symmetry unless such an order lowers it. All this is at 0 K, for perfectly ordered crystals, without zero-point energy, spin–orbit coupling, a Hubbard U or long-range dispersion forces."}, "notes": ["Its formula, as written here, counts as 2 formula units."], "values": {"volume_Å3_per_atom": 27.24, "density_g_per_cm3": 4.71, "formation_energy_eV_per_atom": -0.255, "band_gap_eV": 1.29, "least_direct_gap_eV": 1.41, "magnetic_order": "none"}, "structure": {"cell": {"a": 6.964, "b": 7.872, "c": 12.03, "beta": 124.28}, "sites": [["Sn", "4e", 0.2526, 0.1257, 0.2891], ["P", "4e", 0.1229, 0.6031, 0.0686], ["Se", "4e", 0.0998, 0.1935, 0.9374], ["Se", "4e", 0.2906, 0.6956, 0.9664], ["Se", "4e", 0.3769, 0.0106, 0.767]], "relaxed_in": "PBE", "starting_structure": "a measured one from the Crystallography Open Database", "before_relaxation": {"space_group": "P2_1/c", "cell": {"a": 6.81, "b": 7.679, "c": 11.706, "beta": 124.47}, "sites": [["Sn", "4e", 0.2158, 0.1251, 0.254], ["P", "4e", 0.1249, 0.6062, 0.0649], ["Se", "4e", 0.1083, 0.1916, 0.944], ["Se", "4e", 0.2862, 0.6979, 0.9585], ["Se", "4e", 0.3787, 0.0075, 0.7693]]}}, "measured": ["Measured at an unlisted temperature: a = 6.810 Å, b = 7.679 Å, c = 11.706 Å and β = 124.47° (Soviet Physics, Crystallography 33, 761, 1988; COD 1540830). The relaxed volume is 8.0% larger. In the measured cell, the relaxed fractional coordinates put the farthest atom 0.34 Å from its measured place."], "notes_on_the_results": {"notes": ["Relaxed Sn₂P₂Se₆ (its formula unit is taken as SnPSe₃): space group P2_1/c, 20 atoms in the primitive cell, 27.24 Å³ per atom, 4.71 g/cm³", "Neighbours: Sn has 5 Se at 2.91 to 3.22 Å [2 more Se at 3.50 to 3.55 Å]. P has 3 Se (1 at 2.20, 1 at 2.21 and 1 at 2.24 Å) and 1 P at 2.26 Å. Se1 has 1 P at 2.20 Å and 1 Sn at 2.91 Å (P–Se–Sn 97°). Se2 has 1 P at 2.24 Å and 2 Sn at 2.92 and 3.22 Å. Se3 has 1 P at 2.21 Å and 2 Sn at 3.05 and 3.20 Å.", "DFT ends in this structure from the starting structure. From a learned potential's guess it ends instead in another form, with space group P2_1/c and 28.07 Å³ per atom, which is 3 meV per atom lower.", "Written out, that form is {\"group\": \"P2_1/c\", \"cell\": {\"a\": 7.335, \"b\": 7.78, \"c\": 12.147, \"beta\": 125.92}, \"sites\": [[\"Sn\", \"4e\", 0.197, 0.1297, 0.2082], [\"P\", \"4e\", 0.1217, 0.608, 0.0633], [\"Se\", \"4e\", 0.1091, 0.195, 0.9467], [\"Se\", \"4e\", 0.2517, 0.7081, 0.952], [\"Se\", \"4e\", 0.3681, 0.0038, 0.7665]]}", "Neighbours in that form: Sn has 5 Se at 2.89 to 3.19 Å [1 more Se at 3.59 Å]. P has 3 Se (1 at 2.20, 1 at 2.21 and 1 at 2.23 Å) and 1 P at 2.27 Å. Se1 has 1 P at 2.23 Å and 2 Sn at 2.89 and 3.16 Å. Se2 has 1 P at 2.20 Å and 1 Sn at 2.95 Å (P–Se–Sn 81°). Se3 has 1 P at 2.21 Å and 2 Sn at 3.03 and 3.19 Å. The shortest Sn–P distance is 3.39 Å.", "In that form the strongest bonds, judged by their lengths, form layers, and the shortest contact between those is Sn–Se at 3.59 Å.", "What follows is of the first structure, and not of that form.", "Formation energy: −0.255 eV per atom, from grey Sn (space group Fd-3m), black P (space group Cmce; measured enthalpies usually start from red P or else from white P, which lies higher) and trigonal Se (space group P3_121).", "Magnetism: no moments survive from a start with parallel spins.", "Band gap (PBE): 1.29 eV, indirect, from a point near k = (0, 0.28, 0) to a point near k = (0.5, 0.25, 0). The least direct gap is 1.41 eV, at a point near k = (0.43, 0, −0.7). Here k is in the reciprocal axes of the conventional cell."]}, "run_times": {"this_calculation": ["PBE single point, 2 runs (20 atoms, 24 k-points, spin-polarised): 27 to 28 s each on 4 vCPUs (AMD EPYC).", "PBE relaxation, 4 runs (20 atoms): from 14 s (72 k-points, 2 steps) to 27 s (24 k-points, 16 steps) on 16 vCPUs (Intel Xeon), summing to 73 s.", "PBE relaxation, 2 runs (20 atoms, 12 k-points): 16 s (6 steps) and 30 s (10 steps) on 4 vCPUs (AMD EPYC).", "PBE single point with band energies, 2 runs (20 atoms, 24 k-points): 12 s (bands at 39 k-points) and 13 s (bands at 54 k-points) on 16 vCPUs (Intel Xeon).", "PBE single point with band energies (20 atoms, 24 k-points, bands at 20 k-points): 24 s on 4 vCPUs (AMD EPYC).", "Together these used 34 vCPU-minutes."]}}